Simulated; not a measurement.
{"formula": "EuYbI4", "space_group": "P2/m", "property": "relaxed structure and formation energy", "method": {"name": "r²SCAN+rVV10", "program": "our DFT code", "known_error": "On layered crystals in our tests, it missed measured formation enthalpies by 0.08 eV per atom and volumes by 1.9% on average. Its competing phases and elements may have used any of our builds. Put on one zero, their energies agreed within 0.13 meV per atom in nine of ten, but about one magnetic run in fifty ended in another state."}, "notes": ["The values with spin–orbit coupling rest on a further run, with no atom moved and the spins started along c. All the others leave it out. In our tests on six compounds, our DFT code and VASP differed by 0.01 eV per atom on average in the coupling's effect on the formation energy.", "The hull is built from a list of measured and predicted phases of these elements, in the same method. Most of those were relaxed by a learned potential and then loosely by DFT, which in a few left the potential's cell as it was.", "A label such as I1 counts that element's sites, in the structure's order.", "r²SCAN can make the volume of a compound of divalent Eu 5% too small. r²SCAN binds trivalent Yb too weakly, by about 0.6 eV for each Yb atom beyond its usual error, and divalent YbCl₂ by 0.4, in our tests against measurement.", "Its two gaps alone don't show whether spin–orbit coupling has inverted the bands.", "With spin–orbit coupling a gap in r²SCAN+rVV10 is usually too narrow, unless the bands are inverted, so it needn't be nearer the real one than the gap without.", "r²SCAN+rVV10 can choose the wrong magnetic order, or give one to a crystal that really has none."], "caution": "Some of these results are doubtful; see the notes after them.", "values": {"formation_energy_eV_per_atom": -1.791, "energy_above_hull_meV_per_atom": 8, "cohesive_energy_eV_per_atom": 3.53, "band_gap_eV": 0.58, "gap_is_direct": false, "least_direct_gap_eV": 0.61, "density_g_per_cm3": 5.59, "volume_Å3_per_atom": 41.22, "magnetic_order": "ferromagnetic", "kind_of_order_is_decided_in_this_method": false, "net_moment_μB_per_formula_unit": 7.0, "formation_energy_with_spin_orbit_eV_per_atom": -1.752, "band_gap_with_spin_orbit_eV": 0.11, "dimensions_of_bonding": 2, "is_polar": false, "nearest_neighbours_Å": {"Yb–I": 3.12, "Eu–I": 3.22}, "neighbours": {"Eu": "6 I (4 at 3.22 and 2 at 3.23 Å) [EuI₆ octahedron]", "Yb": "6 I at 3.12 Å [YbI₆ octahedron]", "I1": "2 Yb at 3.12 Å and 1 Eu at 3.23 Å", "I2": "1 Yb at 3.12 Å and 2 Eu at 3.22 Å"}, "lowest_mixture_of_other_formulas": [{"formula": "EuI2", "space_group": "Pnma", "share_of_atoms": 0.5, "formation_energy_eV_per_atom": -1.856, "structure_is_from": "the Materials Project"}, {"formula": "YbI2", "space_group": "P-3m1", "share_of_atoms": 0.5, "formation_energy_eV_per_atom": -1.744, "structure_is_from": "the Materials Project"}], "energy_above_that_mixture_meV_per_atom": 8}, "structure": {"cell": {"a": 6.988, "b": 4.508, "c": 7.852, "beta": 90.2}, "sites": [["Eu", "1a", 0, 0, 0], ["Yb", "1f", 0, 0.5, 0.5], ["I", "2m", 0.2543, 0, 0.3437], ["I", "2n", 0.2618, 0.5, 0.8225]], "relaxed_in": "r²SCAN+rVV10", "before_relaxation": {"source": "a calculated one from the Open Quantum Materials Database", "space_group": "P2/m", "cell": {"a": 7.427, "b": 4.578, "c": 7.947, "beta": 90.16}, "sites": [["Eu", "1a", 0, 0, 0], ["Yb", "1f", 0, 0.5, 0.5], ["I", "2m", 0.2356, 0, 0.3401], ["I", "2n", 0.2393, 0.5, 0.8265]]}}, "notes_on_the_results": {"notes": ["DFT reaches this structure both by itself and after a learned potential has taken the relaxation's first steps. No distortion of lower symmetry was looked for, except any that an order of spins or orbitals brings, so the crystal may be unstable against one.", "Through its 6 I, Eu shares edges with 2 Eu and 4 Yb. Through its 6 I, Yb shares edges with 4 Eu and 2 Yb.", "The strongest bonds, judged by their lengths, form layers, and the shortest contact between those is I–I at 4.21 Å.", "The formation energy is relative to distorted bcc Eu (antiferromagnetic in r²SCAN+rVV10), fcc Yb and solid I₂.", "Another structure of this formula, one built by analogy with a form of LaEuI₄, in space group C2/c, lies 54 meV per atom above the crystal.", "The magnetic order is undecided, since the lowest states are too close to rank with confidence.", "The gap depends on the order: in r²SCAN+rVV10 and on the same k-points, another state, with opposed spins and no net moment, has a gap that is 0.05 eV wider.", "The band gap is indirect, from Γ to the zone-boundary point k = (0, 0.5, 0.5). Both edges of the gap belong to the majority spin. The least direct gap within one spin lies at Γ. r²SCAN puts europium's and ytterbium's filled 4f states too high, so the real gap may be much wider than r²SCAN's. Here k is in the reciprocal axes of the conventional cell."]}, "run_times": {"relaxation_and_ground_state": ["The learned potential PET-OMat, first guess at the structure, which DFT may not use (6 atoms): 11 s on 4 vCPUs (AMD EPYC).", "Our DFT code, r²SCAN+rVV10 single point, 10 runs (spin-polarised): from 10 s (6 atoms, 54 k-points, light settings) to 20 s (12 atoms, 24 k-points, light settings) on 4 vCPUs (AMD EPYC), summing to 2.4 min.", "Our DFT code, r²SCAN+rVV10 single point, 6 runs (spin-polarised): from 7 s (12 atoms, 36 k-points, light settings) to 17 s (24 atoms, 12 k-points, light settings) on 16 vCPUs, summing to 73 s.", "Our DFT code, r²SCAN+rVV10 relaxation, 7 runs (spin-polarised): from 11 s (6 atoms, 72 k-points, 7 steps) to 25 s (12 atoms, 84 k-points, 2 steps) on 16 vCPUs, summing to 1.8 min.", "Our DFT code, r²SCAN+rVV10 single point with band energies, 2 runs (6 atoms, 168 k-points, spin-polarised): 15 s (bands at 21 k-points) and 27 s (bands at 167 k-points) on 16 vCPUs.", "Our DFT code, r²SCAN+rVV10 single point with band energies (6 atoms, 48 k-points, bands at 14 k-points, spin-polarised): 19 s on 4 vCPUs (Intel Xeon).", "Our DFT code, r²SCAN+rVV10+SOC single point with band energies, 2 runs (6 atoms, 48 k-points): 13 s (bands at 14 k-points) and 24 s (with a search for the band edges over many further k-points) on 16 vCPUs.", "Together these used 81 vCPU-minutes."]}}